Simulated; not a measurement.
{"formula": "Sr2Pd2Ge", "space_group": "Fdd2", "property": "Bader charges", "method": {"name": "r²SCAN, with Bader's analysis of the density", "program": "our DFT code", "known_error": "In our tests on over 100 crystals, our DFT code's and VASP's mean charges of an element differed by 0.01 e in the median, and by about 0.3 e at most, in perchlorates, where our DFT code's match a calculation with all the electrons."}, "notes": ["A Bader charge is not an oxidation state: in a salt it's usually smaller, and in an alloy it also counts how the atoms share the space.", "Our own script averages the atoms' charges, and gives any maximum of the density on a bond between two like atoms of a non-metal or metalloid to those atoms.", "Electrons between the atoms, as in an electride, count as an atom's unless the density has a maximum there."], "structure": {"cell": {"a": 10.353, "b": 15.76, "c": 5.863}, "sites": [["Sr", "16b", 0.0834, 0.2025, 0], ["Pd", "16b", 0.0911, 0.1268, 0.4974], ["Ge", "8a", 0, 0, 0.2716]], "relaxed_in": "r²SCAN", "starting_structure": "a calculated one, made by putting other elements into a structure from the Materials Project or the Crystallography Open Database and relaxing it with the learned potential PET-OMat"}, "values": {"mean_charges_e": {"Sr": 1.33, "Pd": -1.0, "Ge": -0.66}, "mean_basin_volumes_Å3": {"Sr": 20.0, "Pd": 26.5, "Ge": 26.7}}, "ground_state": {"method": "r²SCAN", "program": "our DFT code", "energy_above_hull_meV_per_atom": 0, "magnetic_order": "none"}, "run_times": {"this_property": ["Our DFT code, r²SCAN single point with Bader charges (10 atoms, 480 k-points): 18 s on 16 vCPUs (AMD EPYC)."]}}